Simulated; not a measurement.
{"formula": "BaH2Cl4", "space_group": "Fddd", "property": "Bader charges", "method": {"name": "r²SCAN+rVV10, with Bader's analysis of the density", "program": "our DFT code", "known_error": "In our tests on over 100 crystals, our DFT code's and VASP's mean charges of an element differed by 0.01 e in the median, and by about 0.3 e at most, in perchlorates, where our DFT code's match a calculation with all the electrons."}, "notes": ["A Bader charge is not an oxidation state: in a salt it's usually smaller, and in an alloy it also counts how the atoms share the space.", "Our own script averages the atoms' charges, and gives any maximum of the density on a bond between two like atoms of a non-metal or metalloid to those atoms.", "The remaining notes are on the crystal's structure and ground state.", "The gap of a halide in r²SCAN+rVV10 is typically 25 to 35% too narrow, by our tests."], "structure": {"origin_choice": 2, "cell": {"a": 7.206, "b": 13.826, "c": 13.914}, "sites": [["Ba", "8a", 0.125, 0.125, 0.125], ["H", "16g", 0.125, 0.125, 0.5109], ["Cl", "32h", 0.0251, 0.2949, 0.9851]], "relaxed_in": "r²SCAN+rVV10", "starting_structure": "a calculated one from the Open Quantum Materials Database"}, "values": {"mean_charges_e": {"Ba": 1.63, "H": 0.44, "Cl": -0.63}, "mean_basin_volumes_Å3": {"Ba": 26.1, "H": 2.7, "Cl": 33.8}}, "ground_state": {"method": "r²SCAN+rVV10", "program": "our DFT code", "energy_above_hull_meV_per_atom": 56, "magnetic_order": "none"}, "notes_on_the_results": {"notes": ["The basins leave out 4% of the cell, where the density is under 0.001 electrons per bohr³."]}, "run_times": {"this_property": ["Our DFT code, r²SCAN+rVV10 single point with Bader charges (14 atoms, 5×5×5 k-mesh): 47 s on 4 vCPUs (Intel Xeon)."]}}